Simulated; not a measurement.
{"formula": "GaP", "crystal": "GaP", "space_group": "F-43m", "property": "how much a point defect lowers the lattice thermal conductivity", "of": {"defect": "Cu between the atoms", "charge": 1, "unpaired_electrons": 0, "masses_amu": {"Cu": 63.5}, "1e20_per_cm3_as_percent_of_the_atoms": 0.2}, "series": ["Defects between the atoms in GaP, at a charge of +1, as scatterers of heat", "Cu between the atoms in GaP, at each charge, as a scatterer of heat", "Cu between the atoms in different crystals, at a charge of +1, as a scatterer of heat"], "method": {"programs": "VASP 6.6.1 for the forces, phono3py 4.13 for three-phonon scattering and the Boltzmann equation, FourPhonon 1.3 for four-phonon scattering, and our own scripts for the sum over the three lowest branches, isotope scattering (by Tamura's formula), relaxations, force constants and T-matrix", "steps": ["The defect's spin and starting structure were taken from a separate search of ours in VASP, among several structures. By that search's energies in r²SCAN, set against HSE06's band edges, this is its stable charge for Fermi levels from 0 to 1.95 eV above the valence-band top, in a gap of 2.26 eV.", "It was relaxed in r²SCAN in supercells of 64 and 216 sites, and from r²SCAN's structure in HSE06 and in PBEsol in 64, each at that method's own lattice constants, in a uniform background charge. Since one k-point can distort a defect in the small supercell, r²SCAN relaxed it there with 4 symmetric ones, and the force that one alone then leaves was taken out of the other two methods' relaxations. Its distances and stretching constants are given for the large supercell in r²SCAN, and for the small one in the other two.", "In each of those, force constants were calculated for the guest and its first neighbours, and for any far-moved or spin-bearing atoms and their neighbours, by moves of ±0.02 Å, with symmetry used for equivalent atoms. HSE06 and PBEsol take the change from the small supercell to the large one from r²SCAN. Further out, to about 11 Å, the change in the force constants comes from the defect's strain and the pure crystal's third-order constants.", "Each phonon's rate of scattering is the T-matrix's, which holds to all orders for one defect in an endless crystal (after Mingo and others, 2010). It's averaged over the defect's orientations, multiplied by the concentration, and added to the phonon's other rates. A rate that is given for a frequency is a weighted mean over the phonons within about 12% of it, each scaled to it as the fourth power (or within about 20% and as the square, for the pure crystal's). So near a sharp resonance it can be far from the rate at that very frequency. Mass and bonds interfere, so their separate parts don't add up to the whole. A resonance here is a frequency at which one scattering channel's phase shift rises through an odd multiple of π/2, where that channel scatters as strongly as it can. It may be sharp or very broad, and is counted only if the shift goes on by at least 0.1π before it falls back. The shifts are found with the crystal's spectrum smoothed over about 0.2% of its highest frequency, so a resonance that needs a sharper feature of that spectrum, such as a flat band's edge, isn't counted. In 200 tests on coarser grids of frequencies and wavevectors, 96% gave the same result within 3%. In the others the lowest resonance moved by up to 60%, or was found on only one grid.", "The pure crystal was relaxed in each method, at 0 K and with no thermal expansion. HSE06's was relaxed in r²SCAN with the hybrid's change in the forces and stress added, as found in a supercell of 64 atoms.", "Its harmonic force constants come from moving each atom by ±0.02 Å, in r²SCAN in a supercell of 216 atoms. HSE06's and PBEsol's are those, plus the method's own difference from r²SCAN in 64 atoms. Each supercell has one k-point, away from Γ, and a cutoff of 420 eV. The host's Ga has its d shell in the PAW core. The dipoles' long-range part has VASP's Born charges in PBEsol, and the electronic permittivity in r²SCAN from our DFT code. It's multiplied by 1.02 in HSE06 and 0.89 in PBEsol, as fitted to their distant force constants.", "Its third- and fourth-order constants were fitted to the forces in small, randomly shaken supercells, in r²SCAN and in PBEsol. HSE06 has no fit of its own. It takes r²SCAN's, with the third order multiplied by 1.01, the ratio of the two methods' cubic forces in one shaken supercell.", "The conductivity is the lattice's alone, with three-phonon, four-phonon and natural isotope scattering, and is a mean over directions unless one is named. Relaxation times were summed over a mesh of 29,791 wavevectors, except in the three lowest branches, which our own script summed over 6,000 distinct ones that crowd towards Γ. There the three- and four-phonon rates are interpolated, with the three-phonon ones near Γ calculated on meshes two and four times as fine. For longer waves than were calculated, both are taken to fall as the square of the frequency. What the full solution of the Boltzmann equation adds to the relaxation times' result was taken from a mesh of 9,261 wavevectors, and the tunnelling between branches was added."], "known_error": "This method missed our pass mark against measurements at 300 K. For 11 impurities that give few free carriers, r²SCAN's added thermal resistivity is typically off by a factor of 1.6, either way, where the mark was 1.5. The worst three are off by 2.5 to 3, and the conductivity itself typically by 22%. Of 21 pairs of their samples that differ clearly, 15 are in the right order. A twelfth impurity gave no result. No interstitial is in that check. It's much worse for dopants that give free carriers. For five in Si, 3C-SiC and GaN, the measured added resistivity is typically four times r²SCAN's, and can be far more, probably because the carriers' own scattering is left out. So these values aren't those of a crystal with that many free carriers. The change in the force constants is cut off beyond the nearest atoms, in every method alike. Against r²SCAN's own forces for a frozen sound wave, on ten dopants, that put the bonds' part of the scattering off by about 10% in the middle of the acoustic band, and by a typical factor of 1.5 (2.7 at worst) at the lowest frequencies tested, either way. Against published calculations of 12 defects, r²SCAN's added resistivity is within 40% for nine. For three shallow dopants it's about two to four times smaller than theirs, which we haven't explained."}, "results": {"r²SCAN": {"mean_conductivity_at_300_K_without_free_carriers_W_per_m_K": {"pure": 103, "1e17 per cm³": 101, "1e18 per cm³": 90.7, "1e19 per cm³": 66.2, "1e20 per cm³": 35.6, "1e21 per cm³": 16.8}, "defects_per_cm3_that_lower_it_by": {"a tenth": 7.9e+17, "half": 2.9e+19}, "with_1e20_defects_per_cm3": {"fall_at_300_K_percent": 65, "added_thermal_resistivity_at_300_K_m_K_per_kW": 18, "conductivity_at_300_K_with_part_of_the_scattering_W_per_m_K": {"the change of the bonds alone, as if the guest had no mass": 58.7}, "other_conductivities_W_per_m_K": {"at 200 K": {"pure": 173, "with_defects": 51.4}, "at 400 K": {"pure": 71.1, "with_defects": 27.9}, "at 600 K": {"pure": 42.1, "with_defects": 19.9}, "with boundaries that limit free paths to 20 nm, at 300 K": {"pure": 8.03, "with_defects": 6.09}, "with boundaries that limit free paths to 100 nm, at 300 K": {"pure": 22.3, "with_defects": 12.4}, "with boundaries that limit free paths to 1000 nm, at 300 K": {"pure": 58.9, "with_defects": 21.0}}, "below_which_half_of_the_heat_is_carried_by_relaxation_times_at_300_K": {"frequency_THz": {"pure": 2.1}, "free_path_nm": {"pure": 770}}, "mean_scattering_rates_of_phonons_at_300_K_per_ns": {"0.5 THz": {"by_the_defects": 0.015, "by_their_bonds_alone": 0.005, "in_the_pure_crystal": 0.77}, "1 THz": {"by_the_defects": 0.54, "by_their_bonds_alone": 0.1, "in_the_pure_crystal": 5.0}, "1.5 THz": {"by_the_defects": 17, "by_their_bonds_alone": 0.83, "in_the_pure_crystal": 3.6}, "2 THz": {"by_the_defects": 180, "by_their_bonds_alone": 6.8, "in_the_pure_crystal": 3.9}, "3 THz": {"by_the_defects": 57, "by_their_bonds_alone": 35, "in_the_pure_crystal": 28}, "4 THz": {"by_the_defects": 33, "by_their_bonds_alone": 16, "in_the_pure_crystal": 160}}}, "lowest_resonance": {"frequency_THz": 1.9}, "the_guest's_neighbours": [{"to": "4 P", "distance_Å": 2.4, "stretching_constant_eV_per_Å2": 2.3}, {"to": "6 Ga", "distance_Å": 2.8, "stretching_constant_eV_per_Å2": 1.0}], "principal_stiffnesses_against_moving_that_atom_alone_eV_per_Å2": {"Cu": [2.4, 2.4, 2.4]}}, "HSE06": {"mean_conductivity_at_300_K_without_free_carriers_W_per_m_K": {"pure": 113, "1e17 per cm³": 111, "1e18 per cm³": 101, "1e19 per cm³": 72.7, "1e20 per cm³": 38.9, "1e21 per cm³": 18.8}, "defects_per_cm3_that_lower_it_by": {"a tenth": 9.7e+17, "half": 2.8e+19}, "with_1e20_defects_per_cm3": {"fall_at_300_K_percent": 66, "added_thermal_resistivity_at_300_K_m_K_per_kW": 17, "conductivity_at_300_K_with_part_of_the_scattering_W_per_m_K": {"the change of the bonds alone, as if the guest had no mass": 71.6}, "other_conductivities_W_per_m_K": {"at 200 K": {"pure": 189, "with_defects": 56.8}, "at 400 K": {"pure": 78.3, "with_defects": 30.5}, "at 600 K": {"pure": 46.7, "with_defects": 21.7}, "with boundaries that limit free paths to 20 nm, at 300 K": {"pure": 8.41, "with_defects": 6.23}, "with boundaries that limit free paths to 100 nm, at 300 K": {"pure": 23.6, "with_defects": 12.6}, "with boundaries that limit free paths to 1000 nm, at 300 K": {"pure": 63.2, "with_defects": 22.2}}, "below_which_half_of_the_heat_is_carried_by_relaxation_times_at_300_K": {"frequency_THz": {"pure": 2.1}, "free_path_nm": {"pure": 840}}, "mean_scattering_rates_of_phonons_at_300_K_per_ns": {"0.5 THz": {"by_the_defects": 0.012, "by_their_bonds_alone": 0.0026, "in_the_pure_crystal": 0.75}, "1 THz": {"by_the_defects": 0.35, "by_their_bonds_alone": 0.055, "in_the_pure_crystal": 4.4}, "1.5 THz": {"by_the_defects": 6.0, "by_their_bonds_alone": 0.45, "in_the_pure_crystal": 3.4}, "2 THz": {"by_the_defects": 170, "by_their_bonds_alone": 3.2, "in_the_pure_crystal": 3.5}, "3 THz": {"by_the_defects": 62, "by_their_bonds_alone": 28, "in_the_pure_crystal": 24}, "4 THz": {"by_the_defects": 49, "by_their_bonds_alone": 19, "in_the_pure_crystal": 120}}}, "lowest_resonance": {"frequency_THz": 2.1}, "the_guest's_neighbours": [{"to": "4 P", "distance_Å": 2.4, "stretching_constant_eV_per_Å2": 2.5}, {"to": "6 Ga", "distance_Å": 2.79, "stretching_constant_eV_per_Å2": 1.1}], "principal_stiffnesses_against_moving_that_atom_alone_eV_per_Å2": {"Cu": [2.9, 2.9, 2.9]}}, "PBEsol": {"mean_conductivity_at_300_K_without_free_carriers_W_per_m_K": {"pure": 98.3, "1e17 per cm³": 97.1, "1e18 per cm³": 89.2, "1e19 per cm³": 65.9, "1e20 per cm³": 35.5, "1e21 per cm³": 17.2}, "defects_per_cm3_that_lower_it_by": {"a tenth": 1.1e+18, "half": 3.4e+19}, "with_1e20_defects_per_cm3": {"fall_at_300_K_percent": 64, "added_thermal_resistivity_at_300_K_m_K_per_kW": 18, "conductivity_at_300_K_with_part_of_the_scattering_W_per_m_K": {"the change of the bonds alone, as if the guest had no mass": 59.1}, "other_conductivities_W_per_m_K": {"at 200 K": {"pure": 168, "with_defects": 51.5}, "at 400 K": {"pure": 66.4, "with_defects": 27.8}, "at 600 K": {"pure": 38.3, "with_defects": 19.7}, "with boundaries that limit free paths to 20 nm, at 300 K": {"pure": 8.13, "with_defects": 6.08}, "with boundaries that limit free paths to 100 nm, at 300 K": {"pure": 22.0, "with_defects": 12.0}, "with boundaries that limit free paths to 1000 nm, at 300 K": {"pure": 56.3, "with_defects": 20.4}}, "below_which_half_of_the_heat_is_carried_by_relaxation_times_at_300_K": {"frequency_THz": {"pure": 2.0}, "free_path_nm": {"pure": 760}}, "mean_scattering_rates_of_phonons_at_300_K_per_ns": {"0.5 THz": {"by_the_defects": 0.016, "by_their_bonds_alone": 0.0044, "in_the_pure_crystal": 0.88}, "1 THz": {"by_the_defects": 0.58, "by_their_bonds_alone": 0.096, "in_the_pure_crystal": 3.4}, "1.5 THz": {"by_the_defects": 19, "by_their_bonds_alone": 0.94, "in_the_pure_crystal": 3.5}, "2 THz": {"by_the_defects": 130, "by_their_bonds_alone": 14, "in_the_pure_crystal": 5.6}, "3 THz": {"by_the_defects": 49, "by_their_bonds_alone": 28, "in_the_pure_crystal": 32}, "4 THz": {"by_the_defects": 44, "by_their_bonds_alone": 24, "in_the_pure_crystal": 110}}}, "lowest_resonance": {"frequency_THz": 1.9}, "the_guest's_neighbours": [{"to": "4 P", "distance_Å": 2.4, "stretching_constant_eV_per_Å2": 2.3}, {"to": "6 Ga", "distance_Å": 2.79, "stretching_constant_eV_per_Å2": 1.0}], "principal_stiffnesses_against_moving_that_atom_alone_eV_per_Å2": {"Cu": [2.6, 2.6, 2.6]}}}, "agreement": "At 300 K, 1e20 of these defects per cm³ lower the mean conductivity by 65% in r²SCAN, 66% in HSE06 and 64% in PBEsol. So the methods agree closely on the added resistivity, whose largest value is 1.09 times the smallest. The lowest resonance is at 1.9 THz in r²SCAN, 2.1 THz in HSE06 and 1.9 THz in PBEsol.", "structure": {"host": {"cell_in_Å": {"r²SCAN": {"a": 5.467}, "HSE06": {"a": 5.463}, "PBEsol": {"a": 5.474}}, "sites_in_r²SCAN": [["Ga", "4a", 0.0, 0.0, 0.0], ["P", "4c", 0.25, 0.25, 0.25]], "starting_structure": "a measured one from the Crystallography Open Database"}, "the_guest's_place_in_r²SCAN_as_fractions_of_the_cell": [0.001, 0.001, 0.499], "nearby_atoms_in_r²SCAN_in_Å_from_the_guest_with_x_along_a_and_y_in_the_plane_of_a_and_b": [["Cu", 0.0, 0.0, 0.0], ["P", 1.38, 1.38, -1.38], ["P", -1.39, 1.38, 1.39], ["P", 1.38, -1.39, 1.39], ["P", -1.39, -1.39, -1.38], ["Ga", 0.0, 2.79, 0.0], ["Ga", 2.79, 0.0, 0.0], ["Ga", 0.0, 0.0, -2.79], ["Ga", 0.0, 0.0, 2.8], ["Ga", -2.8, 0.0, 0.0], ["Ga", 0.0, -2.8, 0.0]]}, "notes": {"on all the methods": ["These values are for this defect alone, spread at random, with no clusters or precipitates. The higher concentrations may be far more than the crystal can dissolve.", "A charged defect comes with free carriers or with other defects that balance its charge, and their own scattering is left out, as is any heat that carriers conduct. For a shallow dopant, the free carriers can scatter more than the dopant does.", "The charge's pull on the ions is included only within the supercell. In 16 tests in r²SCAN, carrying it on to 11 Å by Coulomb's law typically raised the added resistivity by about 10% (from −4 to +21%), so it's probably a little low here, unless other charges screen that pull. The rates at the lowest frequencies typically rose by half, and at most nearly threefold, while some others fell. In 56 more tests it moved the lowest resonance by over 10% in about a tenth, and at most by a factor of two.", "Spin–orbit coupling is left out.", "In r²SCAN, the added resistivity at 1e20 per cm³ changes by under 0.1% without the finest mesh of wavevectors, by relaxation times.", "The pure crystal's own force constants and scattering rates were calculated once beforehand, in 113 core-hours, which the runs below leave out.", "VASP prints its BRMIX warning once in a charged cell's first, rough run, since that starts from neutral atoms' density. That one is harmless."]}, "run_times": ["r²SCAN relaxation in VASP, 2 runs (65 to 217 atoms): 713 to 1,988 s each on 32 vCPUs (AMD EPYC).", "r²SCAN relaxation in VASP (65 atoms): 331 s on 16 vCPUs (Intel Xeon).", "r²SCAN force constants in VASP (65 atoms): 689 s on 16 vCPUs (Intel Xeon).", "the change in the force constants, and the supercell's stability, 4 runs: 2 s each on 4 vCPUs (AMD EPYC, Intel Xeon).", "r²SCAN force constants in VASP, 3 runs (217 atoms): 998 to 1,834 s each on 32 vCPUs (AMD EPYC, Intel Xeon).", "the T-matrix, and the Boltzmann equation in phono3py, 3 runs: 260 to 379 s each on 16 vCPUs (AMD EPYC, Intel Xeon).", "the scattering's phase shifts, for any resonances, 3 runs: 69 to 98 s each on 16 vCPUs (AMD EPYC).", "HSE06 relaxation in VASP (65 atoms): 626 s on 16 vCPUs (AMD EPYC).", "HSE06 force constants in VASP (65 atoms): 1,670 s on 16 vCPUs (AMD EPYC).", "PBEsol relaxation in VASP (65 atoms): 95 s on 16 vCPUs (AMD EPYC).", "PBEsol force constants in VASP (65 atoms): 232 s on 16 vCPUs (AMD EPYC)."]}